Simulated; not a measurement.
{"formula": "RbV(SO4)2", "space_group": "P-3", "property": "magnetic ground state among collinear orders", "method": {"name": "r²SCAN+U (U = 1 eV on V)", "program": "dft", "known_error": "On oxides and halides with a U in our tests, it told rightly whether a magnet has a net moment or is an antiferromagnet in 158 of 184, missed measured ordered moments by 0.3 μB on average, and gave an order to 10 of 11 that really have none. Its competing phases and elements may have used any of our builds. Put on one zero, their energies agreed within 0.13 meV per atom in nine of ten, but about one magnetic run in fifty ended in another state."}, "notes": ["The moments are spins alone, and a site's is that within a sphere whose radius is about 0.4 of its atom's shortest bond.", "In our tests on oxides, the gap in r²SCAN with a U missed measured ones by 0.5 eV on average, and was about as often too wide as too narrow."], "caution": "Some of these results are doubtful; see the notes after them.", "values": {"magnetic_order": "ferromagnetic", "kind_of_order_is_decided_in_this_method": false, "net_moment_μB_per_formula_unit": 2.0, "magnetisation_T": 0.14, "site_moments_μB": {"V": 1.58}, "list_of_orders": [{"order": "parallel spins", "energy_meV_per_magnetic_atom": 0}, {"order": "spins opposed in none of the V–V pairs at 4.85 Å and all at 8.37 Å", "energy_meV_per_magnetic_atom": 0.0}, {"order": "spins opposed in 2/3 of the V–V pairs at 4.85 Å and all at 8.37 Å", "energy_meV_per_magnetic_atom": 0.7}, {"order": "spins opposed in 2/3 of the V–V pairs at 4.85 Å and none at 8.37 Å", "energy_meV_per_magnetic_atom": 0.7}]}, "structure": {"cell": {"a": 4.853, "c": 8.367}, "sites": [["Rb", "1a", 0, 0, 0], ["V", "1b", 0, 0, 0.5], ["S", "2d", "1/3", "2/3", 0.2973], ["O", "2d", "1/3", "2/3", 0.1239], ["O", "6g", 0.0665, 0.3604, 0.3575]], "relaxed_in": "r²SCAN+U (U = 1 eV on V)", "starting_structure": "a calculated one from the Open Quantum Materials Database"}, "ground_state": {"method": "r²SCAN+U", "program": "dft", "energy_above_hull_meV_per_atom": 0}, "notes_on_the_results": {"notes": ["By their coarse meshes of k-points, the list's energies can be several meV off.", "The lowest orders that were compared lie within 1 meV per magnetic atom of each other, so in this method the crystal would order only below about 10 K, if at all, unless other pairs of spins couple more strongly.", "The magnetic order is undecided, since the lowest states are too close to rank with confidence. One of them has opposed spins and no net moment, and the values are for another.", "This is the lowest state found from five collinear starts. The list's distances and energies, per V, are from rougher runs with fewer k-points, on the structure relaxed from parallel spins. With the full k-points, and relaxed only where that promised a gain, the best other state lies within 0.1 meV per V of it. In the rougher runs, an opposed order at +0.7 meV per V has a gap in r²SCAN+U that is 0.19 eV wider than parallel spins'. The list leaves out the state without moments, which lies at +2078.", "The electrons with a U may settle in several states, and this is the lowest that a search found in this cell."]}}